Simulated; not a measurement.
{"fragment": "HBr", "formula": "HBr", "face": "C49-TiSi₂(021)", "about": "Part of a network of reactions for the thermal atomic layer deposition of TiSi2 on itself. The slab was cut from the crystal at rev-vdW-DF2's lattice (a = 3.537, b = 13.585, c = 3.572 Å), and is 8.6 Å thick, with its lowest 56% of atoms held and Si outermost. In rev-vdW-DF2 it had the lowest surface energy, by only 0.1%, of 34 endings of 9 low-index faces that aren't polar, each in its smallest cell, at chemical potentials midway between those of the film's equilibria with its two neighbouring solids. In rev-vdW-DF2's tests of this slab with Cl, CO and an adatom, a finer k-mesh than the energies' moved an energy of adsorption by up to 0.010 eV (0.7%), a wider cell (where the site was the same) by 0.01 eV (0.8%), and more held layers by 0.04 eV (3.3%), where the percentages are of those energies' mean size. By rev-vdW-DF2's static energies this ending would take up more Si even at the film's Si-poor limit, so a lone fragment here binds to a face that would probably be partly covered. The solid TiSi2 of a cycle's reactions is the usual form, against which this one's static energy is -0.015 eV an atom in rev-vdW-DF2. The film is taken to be this form of the crystal, though it may grow in another, or be amorphous.", "method": "Plane-wave PAW DFT. rev-vdW-DF2 made the structures and vibrations, from starts that learned potentials proposed, and r²SCAN+rVV10, optB88-vdW and RPBE are single points on those structures. optB88-vdW is close kin to rev-vdW-DF2, so their agreement shows little, and RPBE has no dispersion, so it binds large fragments too weakly. A star marks what is adsorbed. Each fragment is alone in its cell on a clean face, where a film that grows is crowded and rough. Energies are electronic, with no zero-point energy unless they say so. The slab is Ti30Si60, with its lowest 50 atoms held, in a cell of 1.36 nm² by 25 Å, with a dipole correction. Its k-mesh is 2×2 shifted for structures and 3×3 for energies, which are extrapolated from a Gaussian smearing of 0.2 eV. Each energy had a search for lower electronic states. rev-vdW-DF2's also tested for a magnet, and the other methods have spin only where it found one. Free molecules and solids were relaxed in rev-vdW-DF2 too, in cells and meshes of their own, and each method has one cutoff for them and the slab. Atoms count as bonded within 1.22 times the sum of their covalent radii plus 0.1 Å, and hollows of different stacking aren't told apart. Wavenumbers are with the slab held still, so by the reduced mass the stretch of a bond to one of its atoms is too low, by up to about half where that atom is much the lighter.", "search": "The learned potential PET-MAD relaxed 32 starts, which were made by docking it at random sites. It then tried 16 changes to the lowest. Another learned potential relaxed 48 more starts. DFT relaxed 5 of the proposed structures.", "known_errors": ["Against 9 binding energies of H, O and small molecules on Ru, Rh and Ir, derived from measurements, the mean absolute error was 0.33 eV (29% of the mean size) in rev-vdW-DF2, 0.49 (43%) in r²SCAN+rVV10, 0.33 (29%) in optB88-vdW and 0.29 (25%) in RPBE. In rev-vdW-DF2, all of them were too strong. RPBE's error is mostly that of NH₃ and two alkanes, which it binds too weakly or not at all. In rev-vdW-DF2, 7 differences between them of over 0.2 eV (0.61 on average) were 25% off, and 100% had the right sign. So rev-vdW-DF2 missed our pass mark (0.2 eV and 25%, with differences under 50% off and 85% right in sign). Trends between faces are barely tested. No measured case had a halogen, a precursor or a large ligand, or was on Mo or a compound.", "A random 75 early fragments were searched again, about three times as hard and from another seed. In rev-vdW-DF2 that found a state over 0.1 eV lower (3% of a mean formation energy) in 6 of them, by at most 0.8 eV. The larger ones among them had had about 50 to 65 starts on PET-MAD, where later ones have 112."], "first_starts_that_became_something_else_on_PET-MAD": {"Br* + H*": 10}, "adsorption_energy_eV": {"reaction": "HBr(g) → HBr*", "rev-vdW-DF2": -0.27, "r²SCAN+rVV10": -0.27, "optB88-vdW": -0.3, "RPBE": 0.01, "range": "0.31 eV, 146% of their mean size (0.03 eV without RPBE)", "signs": "too near zero to tell"}, "desorption": {"about": "Whole, by detailed balance with an ideal gas, assuming that every collision sticks with no barrier, on 15 sites a nm². It may react sooner. The adsorbate's atoms vibrate harmonically on a rigid slab, with imaginary modes and those under 50 cm⁻¹ raised to that, which understates the entropy of what is loosely bound.", "°C": [200, 300, 400], "rev-vdW-DF2_zero_point_change_on_adsorbing_eV": 0.02, "free_energy_of_adsorption_at_10_Pa_eV": {"rev-vdW-DF2": [0.75, 0.96, 1.16], "r²SCAN+rVV10": [0.75, 0.95, 1.16], "optB88-vdW": [0.72, 0.92, 1.13]}, "log10_rate_constant_per_s": {"rev-vdW-DF2": [11.9, 12.3, 12.6], "r²SCAN+rVV10": [11.9, 12.3, 12.6], "optB88-vdW": [11.6, 12.0, 12.3], "range": [0.3, 0.3, 0.3]}, "unbound_at_this_structure_or_too_weakly_bound_for_a_rate_in": ["RPBE"]}, "in_rev-vdW-DF2": {"bonded": "no bond to the slab", "bonds_to_the_slab_Å": "none, and the nearest contact is 2.29 Å", "own_bonds_Å": {"Br1–H2": 1.48}, "bader_charge_e": -0.08, "bader_charges_e": {"Br1": -0.2, "H2": 0.12}, "work_function_eV": {"clean": 4.95, "with_it": 5.13}, "largest_move_of_a_slab_atom_Å": 0.01, "wavenumbers_cm-1": "7 21 44 327 394 1912", "structure_Å": "Br1 0.00 0.00 2.99; H2 0.62 0.73 1.86"}, "doubts": ["Some of these results are doubtful; see the notes after them."], "notes_on_the_results": {"doubts": ["In DFT 2 of its 5 starts didn't stay whole, and the lowest of those became Br* + H*, so this minimum may be a high and short-lived one, whose energy is no guide to how strongly the face binds it."]}, "run_times": ["a search for a fragment's poses with the learned potential PET-MAD (92 atoms): 223 s on 16 vCPUs (Intel Xeon).", "relaxations with a learned potential, and not DFT (92 atoms): 8 s on one shared H100.", "rev-vdW-DF2 relaxation of a slab, 6 runs (90 to 92 atoms): 52 to 205 s each on 16 vCPUs (AMD EPYC, Intel Xeon).", "rev-vdW-DF2 single point on a slab, with a search for lower electronic states, 3 runs (90 to 92 atoms): 31 to 383 s each on 16 vCPUs (AMD EPYC, Intel Xeon).", "r²SCAN+rVV10 single point on a slab, with a search for lower electronic states, 2 runs (90 to 92 atoms): 119 to 267 s each on 16 vCPUs (AMD EPYC, Intel Xeon).", "optB88-vdW single point on a slab, with a search for lower electronic states, 2 runs (90 to 92 atoms): 33 to 42 s each on 16 vCPUs (AMD EPYC).", "RPBE single point on a slab, with a search for lower electronic states, 2 runs (90 to 92 atoms): 43 to 44 s each on 16 vCPUs (AMD EPYC).", "rev-vdW-DF2 force constants of an adsorbate by finite differences in the DFT code (92 atoms): 150 s on 16 vCPUs (AMD EPYC)."]}